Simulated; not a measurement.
{"fragment": "AlF2", "formula": "AlF2", "face": "IrAl(110)", "about": "Part of a network of reactions for the thermal atomic layer deposition of IrAl on itself. The slab was cut from the crystal at rev-vdW-DF2's lattice (a = 3.006 Å), and is 6.5 Å thick, with its lowest 50% of atoms held and Al and Ir outermost. In rev-vdW-DF2 it had the lowest surface energy, by only 1 to 3%, of 8 endings of 5 low-index faces that aren't polar, each in its smallest cell, at chemical potentials midway between those of the film's equilibria with its two neighbouring solids. In rev-vdW-DF2's tests of this slab with Cl, CO and an adatom, a finer k-mesh than the energies' moved an energy of adsorption by up to 0.04 eV (2.2%), a wider cell (where the site was the same) by 0.02 eV (1.0%), and more held layers by 0.08 eV (4.1%), where the percentages are of those energies' mean size.", "method": "Plane-wave PAW DFT. rev-vdW-DF2 made the structures and vibrations, from starts that learned potentials proposed, and r²SCAN+rVV10, optB88-vdW and RPBE are single points on those structures. optB88-vdW is close kin to rev-vdW-DF2, so their agreement shows little, and RPBE has no dispersion, so it binds large fragments too weakly. A star marks what is adsorbed. Each fragment is alone in its cell on a clean face, where a film that grows is crowded and rough. Energies are electronic, with no zero-point energy unless they say so. The slab is Al32Ir32, with its lowest 32 atoms held, in a cell of 1.02 nm² by 22.5 Å, with a dipole correction. Its k-mesh is 2×2 shifted for structures and 3×3 for energies, which are extrapolated from a Gaussian smearing of 0.2 eV. Each energy had a search for lower electronic states. rev-vdW-DF2's also tested for a magnet, and the other methods have spin only where it found one. Free molecules and solids were relaxed in rev-vdW-DF2 too, in cells and meshes of their own, and each method has one cutoff for them and the slab. Atoms count as bonded within 1.22 times the sum of their covalent radii plus 0.1 Å, and hollows of different stacking aren't told apart. Wavenumbers are with the slab held still, so by the reduced mass the stretch of a bond to one of its atoms is too low, by up to about half where that atom is much the lighter.", "search": "The learned potential PET-MAD relaxed 112 starts, which were made by docking it at random sites. It then tried 64 changes to the lowest. Another learned potential relaxed 144 more starts. DFT relaxed 2 of the proposed structures.", "known_errors": ["Against 9 binding energies of H, O and small molecules on Ru, Rh and Ir, derived from measurements, the mean absolute error was 0.33 eV (29% of the mean size) in rev-vdW-DF2, 0.49 (43%) in r²SCAN+rVV10, 0.33 (29%) in optB88-vdW and 0.29 (25%) in RPBE. In rev-vdW-DF2, all of them were too strong. RPBE's error is mostly that of NH₃ and two alkanes, which it binds too weakly or not at all. In rev-vdW-DF2, 7 differences between them of over 0.2 eV (0.61 on average) were 25% off, and 100% had the right sign. So rev-vdW-DF2 missed our pass mark (0.2 eV and 25%, with differences under 50% off and 85% right in sign). Trends between faces are barely tested. No measured case had a halogen, a precursor or a large ligand, or was on Mo or a compound.", "In all 26 whole reactions that were checked against tabulated enthalpies (of metal halides, carbonyls and RuO₄), all four methods put the way from the gaseous precursor to the film too far uphill, by a mean 1.6 to 1.9 eV a molecule (47% to 57% of the mean size). Their spread doesn't show this error, and how it's shared among the steps is unknown.", "A random 75 early fragments were searched again, about three times as hard and from another seed. In rev-vdW-DF2 that found a state over 0.1 eV lower (3% of a mean formation energy) in 6 of them, by at most 0.8 eV. The larger ones among them had had about 50 to 65 starts on PET-MAD, where later ones have 112."], "formation_energy_eV": {"reaction": "Al(solid) + 2 HF(g) → AlF2* + H2(g)", "rev-vdW-DF2": -4.6, "r²SCAN+rVV10": -4.88, "optB88-vdW": -4.87, "RPBE": -4.02, "range": "0.86 eV, 19% of their mean size (0.28 eV without RPBE)", "signs": "agree"}, "in_rev-vdW-DF2": {"bonded": "Al to 2 Al and 2 Ir; F to 1 Al", "bonds_to_the_slab_Å": {"Al1–Ir(s)": [2.53, 2.53], "Al1–Al(s)": [2.71, 3.0], "F3–Al(s)": [1.92]}, "own_bonds_Å": {"Al1–F2": 1.66, "Al1–F3": 1.81}, "bader_charge_e": 0.43, "bader_charges_e": {"Al1": 2.25, "F2": -0.87, "F3": -0.95}, "work_function_eV": {"clean": 5.22, "with_it": 5.77}, "d_band_centre_of_the_bonded_atoms_when_clean_eV": -1.69, "largest_move_of_a_slab_atom_Å": 0.25, "structure_Å": "Al1 0.00 0.00 1.85; F2 -0.63 0.45 3.32; F3 1.46 -1.03 2.09; Al(s) 1.75 -1.24 0.20; Al(s) -1.88 1.33 -0.07; Ir(s) 0.76 1.29 -0.18; Ir(s) -0.96 -1.15 -0.18"}, "run_times": ["a search for a fragment's poses with the learned potential PET-MAD (67 atoms): 228 s on 16 vCPUs (AMD EPYC).", "relaxations with a learned potential, and not DFT (67 atoms): 23 s on one shared H100.", "rev-vdW-DF2 relaxation of a slab, 3 runs (64 to 67 atoms): 18 to 120 s each on 16 vCPUs (AMD EPYC, Intel Xeon).", "rev-vdW-DF2 single point on a slab, with a search for lower electronic states, 3 runs (64 to 67 atoms): 18 to 371 s each on 16 vCPUs (AMD EPYC, Intel Xeon).", "r²SCAN+rVV10 single point on a slab, with a search for lower electronic states, 2 runs (64 to 67 atoms): 67 to 255 s each on 16 vCPUs (AMD EPYC, Intel Xeon).", "optB88-vdW single point on a slab, with a search for lower electronic states, 2 runs (64 to 67 atoms): 24 to 32 s each on 16 vCPUs (AMD EPYC).", "RPBE single point on a slab, with a search for lower electronic states, 2 runs (64 to 67 atoms): 18 to 59 s each on 16 vCPUs (AMD EPYC, Intel Xeon).", "rev-vdW-DF2 force constants of an adsorbate by finite differences in the DFT code (67 atoms): 410 s on 16 vCPUs (Intel Xeon)."]}